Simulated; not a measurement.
{"formula": "Ba3Cu2Al9", "space_group": "Immm", "property": "relaxed structure and formation energy", "method": {"name": "r²SCAN", "program": "dft", "known_error": "On alloys and other crystals with few anions or none in our tests, it missed measured formation enthalpies by 0.05 eV per atom and volumes by 1.5% on average. Its competing phases and elements may have used any of our builds. Put on one zero, their energies agreed within 0.13 meV per atom in nine of ten, but about one magnetic run in fifty ended in another state."}, "notes": ["The hull is built from a list of measured and predicted phases of these elements, in the same method. Most of those were relaxed by a learned potential and then loosely by DFT, which in a few left the potential's cell as it was.", "In our tests the cohesive energies of 22 transition metals missed by 0.4 eV per atom on average, and a compound carries its elements' errors in proportion.", "The states at the Fermi level are averaged over about 0.1 eV.", "A label such as Ba1 counts that element's sites, in the structure's order.", "The formation energy is relative to bcc Ba, fcc Cu and fcc Al.", "Our list of phases has no other structure of this formula, so none was compared."], "caution": "Some of these results are doubtful; see the notes after them.", "structure": {"cell": {"a": 4.318, "b": 12.032, "c": 12.625}, "sites": [["Ba", "2a", 0, 0, 0], ["Ba", "4i", 0, 0, 0.2916], ["Cu", "4h", 0, 0.2131, 0.5], ["Al", "2d", 0.5, 0, 0.5], ["Al", "8l", 0, 0.303, 0.1061], ["Al", "8l", 0, 0.3052, 0.3193]], "relaxed_in": "r²SCAN", "before_relaxation": {"source": "a guess, made by putting other elements into a known structure and scaling its cell", "space_group": "Immm", "cell": {"a": 4.633, "b": 10.251, "c": 13.319}, "sites": [["Ba", "2a", 0, 0, 0], ["Ba", "4i", 0, 0, 0.2954], ["Cu", "4h", 0, 0.1814, 0.5], ["Al", "2d", 0.5, 0, 0.5], ["Al", "8l", 0, 0.2822, 0.1415], ["Al", "8l", 0, 0.3657, 0.3449]]}}, "values": {"formation_energy_eV_per_atom": -0.211, "energy_above_hull_meV_per_atom": 96, "cohesive_energy_eV_per_atom": 3.51, "band_gap_eV": 0.0, "states_at_fermi_level_per_eV_per_atom": 0.27, "unenhanced_sommerfeld_coefficient_mJ_per_K2_per_mol_of_atoms": 0.64, "density_g_per_cm3": 3.96, "volume_Å3_per_atom": 23.43, "magnetic_order": "none", "dimensions_of_bonding": 3, "is_polar": false, "nearest_neighbours_Å": {"Cu–Al": 2.54, "Al–Al": 2.68, "Ba–Al": 3.4, "Ba–Ba": 3.68}, "neighbours": {"Ba1": "4 Ba (2 at 3.68 and 2 at 4.32 Å), 12 Al (4 at 3.88 and 8 at 3.92 Å) and 4 Cu at 4.07 Å", "Ba2": "12 Al at 3.40 to 3.69 Å, 2 Cu at 3.67 Å and 1 Ba at 3.68 Å", "Cu": "8 Al (2 at 2.54, 4 at 2.55 and 2 at 3.35 Å) and 4 Ba (2 at 3.67 and 2 at 4.07 Å)", "Al1": "4 Al at 2.72 Å, 4 Cu at 3.35 Å and 4 Ba at 3.40 Å", "Al2": "2 Cu at 2.55 Å, 5 Al (1 at 2.68, 3 at 2.69 and 1 at 2.72 Å) and 3 Ba (2 at 3.46 and 1 at 3.88 Å)", "Al3": "1 Cu at 2.54 Å, 5 Al (3 at 2.69 and 2 at 3.08 Å) and 5 Ba (2 at 3.48, 1 at 3.69 and 2 at 3.92 Å)"}, "lowest_mixture_of_other_formulas": [{"formula": "BaCu2Al3", "space_group": "Cmcm", "share_of_atoms": 0.429, "formation_energy_eV_per_atom": -0.336, "structure_is_from": "OQMD"}, {"formula": "BaAl4", "space_group": "I4/mmm", "share_of_atoms": 0.373, "formation_energy_eV_per_atom": -0.28, "structure_is_from": "the Materials Project"}, {"formula": "Ba21Al40", "space_group": "P31m", "share_of_atoms": 0.198, "formation_energy_eV_per_atom": -0.298, "structure_is_from": "the Materials Project"}], "energy_above_that_mixture_meV_per_atom": 96}, "notes_on_the_results": {"notes": ["DFT reaches this structure both by itself and after a learned potential has taken the relaxation's first steps. No distortion of lower symmetry was looked for, except any that an order of spins or orbitals brings, so the crystal may be unstable against one.", "The crystal's relaxation moved far from the starting structure.", "No moments survive from a start with parallel spins."]}, "run_times": {"relaxation_and_ground_state": ["The learned potential PET-MAD, first guess at the structure, which DFT may not use (14 atoms): 20 s on 4 vCPUs (AMD EPYC).", "r²SCAN single point, 4 runs (14 atoms): from 9 s (96 k-points, light settings) to 19 s (96 k-points, spin-polarised, light settings) on 4 vCPUs (AMD EPYC), summing to 58 s.", "r²SCAN single point (14 atoms, 288 k-points): 8 s on 16 vCPUs (AMD EPYC).", "r²SCAN relaxation, 3 runs (14 atoms): from 7 s (81 k-points, 3 steps) to 15 s (288 k-points, 4 steps) on 16 vCPUs (AMD EPYC), summing to 33 s.", "r²SCAN relaxation (14 atoms, 48 k-points, 8 steps): 22 s on 4 vCPUs (AMD EPYC).", "r²SCAN single point with band energies (14 atoms, 160 k-points, bands at 114 k-points): 14 s on 16 vCPUs (AMD EPYC).", "Together these used 21 vCPU-minutes."]}}